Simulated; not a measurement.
{"formula": "Y2Mo2O7", "space_group": "I4_1/a", "property": "surface energy and band edges", "of": {"face": "(1 1 2)", "terminations": ["YO2 (out of YMoO3), with 2 O at 1.55 Å beneath it as cut", "MoO (out of YMoO3), with 2 O at 1.55 Å beneath it as cut"]}, "method": {"name": "r²SCAN+U (U = 2.7 eV on Mo) on a slab", "program": "dft"}, "notes": ["Those differ slightly, which adds to the error of any difference between the runs, and can by itself fail a check.", "The cut isn't flat, but goes round some atoms.", "The cut breaks 10.7 Y–O (2.23 to 2.53 Å) and 8.0 Mo–O (2.00 to 2.07 Å) bonds per nm², for the two new faces together.", "The slab's two sides differ, so its energy and stress are their means, and any pair of numbers is in the order of the terminations.", "With a U, the d or f electrons at a face may have several states, and no other was sought.", "The slab is bare and stoichiometric. A learned potential (PET-OMat) chose its cut.", "The remaining notes are on the crystal's structure and ground state.", "The gap in r²SCAN+U may be too narrow, but a U on Mo or W can also open a gap in a crystal that is really a metal.", "r²SCAN+U can choose the wrong magnetic order, or give one to a crystal that really has none.", "With a U, an order of the d orbitals can distort a crystal far more than it really does."], "caution": "Some of these results are doubtful; see the notes after them.", "structure": {"origin_choice": 2, "cell": {"a": 7.288, "c": 10.278}, "sites": [["Y", "8c", 0, 0, 0], ["Mo", "8d", 0, 0, 0.5], ["O", "4a", 0, 0.25, 0.125], ["O", "8e", 0, 0.25, 0.4129], ["O", "16f", 0.2102, 0.0337, 0.6334]], "relaxed_in": "r²SCAN+U (U = 2.7 eV on Mo)", "starting_structure": "a measured one from the Crystallography Open Database", "slab": {"atoms": 110, "thickness_A": 18.2, "surface_cell": {"a": 7.28, "b": 10.31, "gamma": 90.0}}}, "values": {"mean_surface_energy_J_per_m2": null, "ionisation_energy_eV": null, "electron_affinity_eV": null}, "ground_state": {"method": "r²SCAN+U", "program": "dft", "energy_above_hull_meV_per_atom": 0, "magnetic_order": "ferromagnetic"}, "notes_on_the_results": {"notes": ["As cut, the slab has an electric field inside, from a polar cut or from charge that passes between its sides, and it wasn't relaxed. Another termination of this face needn't have one. Such a field tilts a slab's levels, and makes its energy depend on its thickness. So its figures are unreliable, and none is given as a value.", "The remaining notes are on the crystal's structure and ground state.", "The crystal's relaxation began in space group Fd-3m with 22 atoms in the primitive cell, and didn't keep that symmetry.", "The gap depends on the magnetic order: on the k-points of the final runs in r²SCAN+U, an order with opposed spins at +9.6 meV per Mo has a gap about 0.3 eV wider than the given order's."], "on_the_method": {"known_error": "None applies, since it gives no value."}}, "run_times": {"this_property": ["The learned potential PET-OMat, first guess at the structure, which DFT may not use (22 atoms): 10 s on 4 vCPUs (Intel Xeon).", "The learned potential PET-OMat, screening and relaxations of candidate slabs, 6 runs: from 13 s (at most 96 atoms) to 5.0 min (at most 96 atoms, 8 faces) on 16 vCPUs (AMD EPYC), summing to 14 min.", "r²SCAN+U single point, 14 runs (spin-polarised): from 20 s (22 atoms, 96 k-points) to 21 min (110 atoms, 12 k-points, cell with vacuum) on 16 vCPUs (AMD EPYC), summing to 58 min.", "r²SCAN+U single point, 7 runs (spin-polarised, cell with vacuum): from 12 min (110 atoms, 12 k-points) to 77 min (110 atoms, 48 k-points) on 32 vCPUs, summing to 4.9 h.", "r²SCAN+U single point, with its SCF unconverged (110 atoms, 12 k-points, spin-polarised, cell with vacuum): 40 min on 32 vCPUs (AMD EPYC).", "r²SCAN+U single point, 4 runs (spin-polarised, cell with vacuum): from 30 min to 4.1 h (both of those: 110 atoms, 12 k-points) on 32 vCPUs, summing to 8.9 h.", "r²SCAN+U relaxation in a fixed cell, 5 runs (spin-polarised): from 76 s (22 atoms, 120 k-points, 7 steps) to 15 min (110 atoms, 12 k-points, cell with vacuum, 11 steps) on 16 vCPUs (AMD EPYC), summing to 37 min.", "r²SCAN+U single point with band energies (110 atoms, 12 k-points, bands at 17 k-points, spin-polarised, cell with vacuum): 6.2 min on 16 vCPUs (AMD EPYC).", "r²SCAN+U single point with band energies, 2 runs (22 atoms, bands at 1 k-point, spin-polarised): 10 s (3×3×3 k-mesh) and 16 s (4×4×4 k-mesh) on 4 vCPUs (AMD EPYC).", "HSE06 single point with band energies (22 atoms, 3×3×3 k-mesh, bands at 2 k-points, spin-polarised): 58 s on 16 vCPUs (AMD EPYC).", "PBEsol+U single point, 2 runs (22 atoms, 2×2×2 k-mesh, spin-polarised): 6 to 8 s each on 4 vCPUs.", "PBEsol+U search for the lowest filling of the orbitals (22 atoms, 2×2×2 k-mesh, spin-polarised, light settings): 31 s on 4 vCPUs (AMD EPYC 9R45).", "HSE06 single point with band energies (22 atoms, 3×3×3 k-mesh, bands at 2 k-points, spin-polarised): 81 s on 16 vCPUs (AMD EPYC).", "Together these used 493 vCPU-hours.", "These runs were for 8 cuts of its faces together."]}}